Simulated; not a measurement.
{"step": "SiH3Cl* → SiH3* + Cl*", "covered_by": "F*, 25 in the cell, or 16.3 a nm²", "face": "NbSi₂(10-12)", "about": "Part of a network of reactions for the thermal atomic layer deposition of NbSi2 on itself. The slab was cut from the crystal at rev-vdW-DF2's lattice (a = 4.810, c = 6.607 Å), and is 7.6 Å thick, with its lowest 52% of atoms held and Si outermost. In rev-vdW-DF2 it had the lowest surface energy, by only 1 to 3%, of 24 endings of 6 low-index faces that aren't polar, each in its smallest cell, at chemical potentials midway between those of the film's equilibria with its two neighbouring solids. In rev-vdW-DF2's tests of this slab with Cl, CO and an adatom, a finer k-mesh than the energies' moved an energy of adsorption by up to 0.006 eV (0.5%), a wider cell (where the site was the same) by 0.01 eV (1.0%), and more held layers by 0.03 eV (2.5%), where the percentages are of those energies' mean size.", "method": "Plane-wave PAW DFT in our DFT code. rev-vdW-DF2 made the structures and vibrations, from starts that learned potentials proposed, and r²SCAN+rVV10, optB88-vdW and RPBE are single points on those structures. optB88-vdW is close kin to rev-vdW-DF2, so their agreement shows little. RPBE has no dispersion, so it binds large fragments too weakly, to the slab and to each other. A star marks what is adsorbed. Energies are electronic, with no zero-point energy unless they say so. PET-MAD ran with D3 dispersion. The slab is Nb27Si60, with its lowest 45 atoms held, in a cell of 1.53 nm² by 25 Å, with a dipole correction. Its k-mesh is 2×2 shifted for structures and 3×3 shifted for energies, which are extrapolated from a Gaussian smearing of 0.2 eV. Each energy had a search for lower electronic states. rev-vdW-DF2's also tested for a magnet, and the other methods have spin only where it found one. In a bond or a structure the slab's atoms are marked (s) and the layer's (l), and z is from the slab's highest atom under the layer alone. Atoms count as bonded within 1.22 times the sum of their covalent radii plus 0.1 Å, and hollows of different stacking aren't told apart. Wavenumbers are with the slab held still, so by the reduced mass the stretch of a bond to one of its atoms is too low, by up to about half where that atom is much the lighter. The layer is held still too, so the stretch of a heavy atom's bond to one of its light atoms can be several times too low. The layer's copies are spectators, and whatever the equation names is added to them. Every structure has that same count, which stay whole on the slab but are arranged anew, and its energy is taken against the layer alone, as its own search arranged it, which needn't be the lowest way. What is added can squeeze the spectators into the rest of a small cell, which can cost more than on a wide face at this coverage. Only a metal atom that is added, bare or in a complex, may bond to spectators, and not if one of its ligands is their like. Any other bond to one counts as another species, and so as another step. Whether such a layer would form, or last at a process's temperature, isn't tested here. Each reactant and product is at its lowest found, in a cell of its own with the whole layer. But SiH3Cl* was sought by landing the free molecule, so a lower form may lie behind a barrier. A path may pass through such a form, and the values still count from the given one.", "the_layer_alone_in_rev-vdW-DF2": {"copies_by_their_bonds": {"F to 1 Si": 13, "F to 1 Nb and 1 Si": 10, "F to 2 Nb and 1 Si": 2}, "copies_under_a_slab_atom": 3, "it_rebuilds_the_face": "It moves atoms of the slab by up to about 1.6 Å."}, "search": "The learned potential PET-MAD began 36 scans and 80 guesses with the bonds half made, tried tops in 144 further arrangements of the spectators, and refined the lowest. DFT tried 1 of its lowest paths, and a lower one may exist. Moves between sites, of the spectators too, are taken to be faster than the step.", "known_errors": ["Against 15 barriers of small molecules on Ru, Rh, Ir and NiAl, derived from measurements (three are those of functionals that match molecular beams, one of them RPBE), the mean absolute error was 0.41 eV (46% of the mean size) in rev-vdW-DF2, 0.50 (55%) in r²SCAN+rVV10, 0.35 (39%) in optB88-vdW and 0.16 (18%) in RPBE. On average rev-vdW-DF2 put the 7 from the gas 0.56 eV (77%) too low, the 5 splittings on the surface 0.29 eV (31%) too low and the 3 recombinations 0.28 eV (22%) too high. In rev-vdW-DF2, 29 differences between them of over 0.2 eV (0.87 on average) were 58% off, and 86% had the right sign. So rev-vdW-DF2 missed our pass mark (0.2 eV and 25%, with differences under 50% off and 85% right in sign). RPBE met it. Trends between faces are barely tested. No measured case had a halogen, a precursor or a large ligand, or was on Mo or a silicide.", "That check is of clean faces. Among spectators only two values were checked, water's binding among O on Ru and CO's barrier to burning among O on Rh (with 0.44 of a layer, against the measured 0.5), and the mean absolute error was 0.18 eV (20% of the mean size) in rev-vdW-DF2, 0.33 (37%) in r²SCAN+rVV10, 0.18 (21%) in optB88-vdW and 0.27 (30%) in RPBE. These are too few for a pass.", "A lower arrangement may exist. A fragment that is no step's reactant has seldom had such a start.", "Of 161 random states and tops on covered faces, a search twice as long from another seed found one lower by over 0.1 eV for 29 (18%), by 1.12 eV at most, and only a higher one for 25. It found one for 1 of the 2 that had none.", "In 14 random cases with no spin in the narrower cells, VASP's r²SCAN+rVV10 gave the saddles' heights over their two ends within 0.008 eV of this program's on average (1.0% of their mean size), and 0.04 eV at worst."], "outcome": "The top is a saddle that was converged on DFT's forces, with a negative curvature along its mode. DFT relaxations from its two sides gave the structures before and after it. Those could stop at 0.05 eV/Å, so either may be a shelf and no true minimum.", "top_above_the_reactants_eV": {"covered": {"rev-vdW-DF2": 3.41, "r²SCAN+rVV10": 3.47, "optB88-vdW": 3.57, "RPBE": 4.54, "range": "1.13 eV, 30% of their mean size (0.16 eV without RPBE)"}, "clean": {"rev-vdW-DF2": 0.22, "r²SCAN+rVV10": 0.23, "optB88-vdW": 0.28, "RPBE": 0.24}}, "top_above_the_free_molecule_eV": {"covered": {"rev-vdW-DF2": 3.14, "r²SCAN+rVV10": 3.15, "optB88-vdW": 3.18, "RPBE": 4.69, "range": "1.55 eV, 44% of their mean size (0.04 eV without RPBE)", "signs": "agree"}, "clean": {"rev-vdW-DF2": -0.78, "r²SCAN+rVV10": -0.8, "optB88-vdW": -0.57, "RPBE": 0.02}}, "top_above_the_products_eV": {"covered": {"r²SCAN+rVV10": 2.39, "optB88-vdW": 2.66, "RPBE": 2.68}, "clean": {"rev-vdW-DF2": 0.83, "r²SCAN+rVV10": 0.93, "RPBE": 0.77}}, "reaction_energy_eV": {"covered": {"r²SCAN+rVV10": 1.08, "optB88-vdW": 0.91, "RPBE": 1.86, "signs": "agree"}, "clean": {"rev-vdW-DF2": -0.61, "r²SCAN+rVV10": -0.7, "optB88-vdW": -0.69, "RPBE": -0.53}}, "rise_of_the_top_from_the_clean_face_eV": {"rev-vdW-DF2": 3.91, "r²SCAN+rVV10": 3.95, "optB88-vdW": 3.74, "RPBE": 4.67, "range": "0.93 eV, 23% of their mean size (0.21 eV without RPBE)", "signs": "agree"}, "rates": {"about": "By transition-state theory, at kT/h over the highest in free energy of the top and the two sides, with no tunnelling, diffusion or count of equivalent paths. Where two fragments meet, a constant is per site, and is to be multiplied by both coverages. The adsorbate's atoms vibrate harmonically on a rigid slab, with imaginary modes and those under 50 cm⁻¹ raised to that, which understates the entropy of what is loosely bound. They leave out the layer's own vibrations and the entropy of its arrangements.", "°C": [200, 300, 400], "forward": {"rev-vdW-DF2_zero_point_change_to_the_top_eV": 0.03, "rev-vdW-DF2_prefactor_over_the_top_at_300_°C_per_s": "2.2e+10", "log10_rate_constant_per_s": {"rev-vdW-DF2": [-26.2, -19.9, -15.4], "r²SCAN+rVV10": [-26.8, -20.4, -15.9], "optB88-vdW": [-27.9, -21.3, -16.6], "RPBE": [-38.3, -29.8, -23.9], "range": [12.1, 9.9, 8.5], "range_without_RPBE": [1.7, 1.4, 1.2]}}, "backward": {"rev-vdW-DF2_zero_point_change_to_the_top_eV": 0.02, "rev-vdW-DF2_prefactor_over_the_top_at_300_°C_per_s": "1.0e+12", "log10_rate_constant_per_s": {"rev-vdW-DF2": [-14.2, -9.6, -6.4], "r²SCAN+rVV10": [-13.7, -9.2, -6.1], "optB88-vdW": [-16.5, -11.6, -8.1], "RPBE": [-16.8, -11.8, -8.3], "range": [3.1, 2.6, 2.2], "range_without_RPBE": [2.8, 2.4, 2.0]}}, "from_the_gas": {"about": "Of an ideal gas that is trapped at every collision, and then either leaves or takes this step, on 15 sites a nm². It assumes a free way to where the path begins, which may be a ready hole in the layer, so the real chance may be orders of magnitude lower.", "collisions_per_site_and_s_at_10_Pa": [9900.0, 9000.0, 8300.0], "log10_chance_per_collision_if_the_way_in_is_free": {"rev-vdW-DF2": [-38.9, -32.9, -28.6], "r²SCAN+rVV10": [-39.0, -33.0, -28.7], "optB88-vdW": [-39.3, -33.2, -28.9], "RPBE": [-55.5, -46.6, -40.2], "range": [16.6, 13.7, 11.6], "range_without_RPBE": [0.4, 0.3, 0.3]}}}, "in_rev-vdW-DF2": {"apart": {"SiH3Cl*": "it lies clear of the slab", "Cl*": "Cl to 1 Si", "SiH3*": "Si to 1 Si"}, "along_the_path": {"before": {"eV_against_the_top_on_the_structures_mesh": -1.34, "parting_Si1–Cl5_Å": 2.08, "bonded": "it lies clear of the slab"}, "top": {"eV_against_the_top_on_the_structures_mesh": 0.0, "parting_Si1–Cl5_Å": 2.72, "bonded": "Si to 1 Nb and 1 Si; H to 1 Nb; Cl to 1 Si"}, "after": {"eV_against_the_top_on_the_structures_mesh": -1.45, "parting_Si1–Cl5_Å": 3.68, "bonded": "Si to 1 Si; Cl to 1 Si"}}, "at_the_top": {"bonds_to_the_slab_Å": {"Si1–Si(s)": [2.73], "Si1–Nb(s)": [2.84], "H3–Nb(s)": [1.98], "Cl5–Si(s)": [2.16]}, "own_bonds_Å": {"Si1–H2": 1.48, "Si1–H3": 1.55, "Si1–H4": 1.47}, "bader_charge_e": -0.3, "bader_charges_e": {"Si1": 2.16, "H2": -0.59, "H3": -0.63, "H4": -0.57, "Cl5": -0.66}, "work_function_eV": {"the_layer_alone": 6.32, "with_it": 6.04}, "wavenumbers_cm-1": "41 115 159 184 200 294 425 662 709 735 954 1310 1768 2218 2260", "to_the_nearest_spectators_Å": ["Si1–F(l) 2.56", "Si1–F(l) 2.74", "Cl5–F(l) 2.81"], "structure_Å": "Si1 0.00 0.00 0.52; H2 -0.42 1.21 1.26; H3 -0.88 -0.31 -0.71; H4 0.58 -1.04 1.39; Cl5 -2.26 -1.23 1.42; Nb(s) 0.04 0.47 -2.27; Si(s) 2.21 -0.12 -1.08; Si(s) -3.31 -1.34 -0.46; F(l) -0.07 2.18 -0.80; F(l) -0.23 -2.63 -0.21; F(l) -4.77 -1.13 0.16"}}, "notes": ["SiH3Cl* is bound differently on the clean face (Si to 2 Nb and 1 Si; H to 1 Nb (×2)), so the two faces' values are of unlike states.", "In RPBE the reactant lies above the free molecule at this structure, so barriers and rates from that state mean little there."], "doubts": ["Some of these results are doubtful; see the notes after them."], "notes_on_the_results": {"doubts": ["SiH3Cl*, with the layer, moves an atom of the slab by about 1.57 Å, so it doesn't simply lie on the face as that was cut.", "In rev-vdW-DF2 1 of 4 starts of SiH3Cl* didn't stay as they were. The lowest of those moved an atom of the surface by 2.2 Å, 0.40 eV below the given state, which may be short-lived.", "On PET-MAD 21 of 112 starts of SiH3Cl* broke up, so it may split where it reaches the slab, as most of those starts put it in a ready hole in the layer. Its state is only the lowest that stayed whole.", "In rev-vdW-DF2 1 of 4 starts of SiH3Cl* on the clean face didn't stay as they were. The lowest of those became SiH2Cl* + H*, 0.10 eV above the given state, which may be short-lived.", "Cl*, with the layer, moves an atom of the slab by about 1.63 Å, so it doesn't simply lie on the face as that was cut.", "SiH3*, with the layer, moves an atom of the slab by about 1.47 Å, so it doesn't simply lie on the face as that was cut.", "On a rigid slab the saddle has no imaginary mode, so its lowest one is left out of the rates.", "The top, with the layer, moves an atom of the slab by about 1.55 Å, so it doesn't simply lie on the face as that was cut."]}, "run_times": ["a search for a fragment's layers with the learned potential PET-MAD (123 atoms): 4,929 s on 16 vCPUs (AMD EPYC).", "anneals by molecular dynamics, and relaxations with a learned potential, and not DFT (112 atoms): 161 s on one shared H100.", "relaxations with a learned potential, and not DFT (112 atoms): 2 s on one shared H100.", "rev-vdW-DF2 relaxation of a slab in our DFT code, 5 runs (112 atoms): 68 to 606 s each on 16 vCPUs (AMD EPYC, Intel Xeon).", "rev-vdW-DF2 single point on a slab in our DFT code, with a search for lower electronic states, 4 runs (112 to 117 atoms): 32 to 588 s each on 16 vCPUs (AMD EPYC, Intel Xeon).", "a search for a fragment's poses with the learned potential PET-MAD (92 atoms): 336 s on 16 vCPUs (AMD EPYC).", "a search for a step's saddles with the learned potential PET-MAD, 2 runs (92 to 117 atoms): 671 to 4,908 s each on 16 vCPUs (AMD EPYC, Intel Xeon).", "a search for a fragment's poses among spectators with the learned potential PET-MAD (117 atoms): 1,379 s on 16 vCPUs (AMD EPYC).", "rev-vdW-DF2 search for a saddle and its ends in our DFT code, with the learned potential PET-MAD choosing the steps (117 atoms): 2,076 s on 16 vCPUs (Intel Xeon).", "r²SCAN+rVV10 single point on a slab in our DFT code, with a search for lower electronic states, 2 runs (112 to 117 atoms): 146 to 150 s each on 16 vCPUs (AMD EPYC).", "optB88-vdW single point on a slab in our DFT code, with a search for lower electronic states, 2 runs (112 to 117 atoms): 67 to 81 s each on 16 vCPUs (AMD EPYC, Intel Xeon).", "RPBE single point on a slab in our DFT code, with a search for lower electronic states, 2 runs (112 to 117 atoms): 46 to 77 s each on 16 vCPUs (AMD EPYC, Intel Xeon).", "rev-vdW-DF2 force constants of an adsorbate by finite differences in our DFT code (117 atoms): 1,267 s on 16 vCPUs (Intel Xeon)."]}